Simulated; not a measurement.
{"formula": "LaCuOS", "space_group": "P4/nmm", "property": "Seebeck coefficient against doping and temperature", "of": {"carriers": "electrons"}, "method": {"name": "Boltzmann equation at a constant relaxation time, on HSE06's bands with spin–orbit coupling, as our own script fitted them to its levels and r²SCAN's", "program": "The DFT code and BoltzTraP2 26.3.1", "known_error": "In our only tests with gaps over 1 eV in r²SCAN, on three oxides and TiCoSb, whose gaps reach 2.2 eV, it fell short of all 14 measured coefficients, typically by a third. Our checks add no k-points between the lines that a note describes, so a value can occasionally be off by several times what they show, above all where many bands cross near an edge, as in a supercell."}, "notes": ["Each mass is that of one parabolic band with as many electrons and the same conductivity or Seebeck coefficient.", "The values without an axis are for grains of all orientations side by side.", "While one sign of carrier conducts, the coefficient depends on how the relaxation time changes with energy, and not on its length. The second set of values has scattering in proportion to the density of states, which in doped crystals missed measurements by more, nearly always falling short, and sometimes had the wrong sign.", "Doping only moves the Fermi level in the static crystal's bands, which is crude at 10²¹ per cm³. Phonon drag and polarons are left out, and whether the crystal can be so doped or so heated isn't calculated.", "The remaining notes are on the crystal's structure and ground state.", "r²SCAN puts Cu's and Ag's filled d levels too high, so such a compound's gap is typically 0.6 to 1.1 eV too narrow, and can close."], "caution": "Some of these results are doubtful; see the notes after them.", "values": {"net_doping_per_cm3": [1e+18, 1e+19, 1e+20, 1e+21], "seebeck_coefficient_microvolt_per_K": {"300 K": [-469, -274, -104, -37], "600 K": [-554, -357, -169, -76], "900 K": [-613, -416, -226, -116]}, "seebeck_coefficient_with_scattering_by_density_of_states_microvolt_per_K": {"300 K": [-420, -228, -79, -8], "600 K": [-509, -312, -130, -9], "900 K": [-556, -358, -167, -19]}, "seebeck_coefficient_by_axis_microvolt_per_K": {"a": {"300 K": [-470, -276, -105, -34], "600 K": [-554, -357, -168, -72], "900 K": [-611, -413, -223, -112]}, "c": {"300 K": [-440, -245, -75, -71], "600 K": [-549, -354, -190, -116], "900 K": [-667, -471, -298, -161]}}, "conductivity_over_relaxation_time_1e18_per_ohm_m_s": {"300 K": [0.05, 0.49, 4.7, 34], "600 K": [0.046, 0.46, 4.4, 34], "900 K": [0.043, 0.42, 4.1, 33]}, "conductivity_over_relaxation_time_by_axis_1e18_per_ohm_m_s": {"a": {"300 K": [0.071, 0.71, 6.9, 46], "600 K": [0.067, 0.67, 6.4, 46], "900 K": [0.061, 0.61, 5.9, 45]}, "c": {"300 K": [0.0067, 0.064, 0.46, 9.0], "600 K": [0.0051, 0.05, 0.44, 9.1], "900 K": [0.0053, 0.052, 0.53, 8.6]}}, "fermi_level_above_the_conduction_band_bottom_eV": {"300 K": [-0.07, -0.01, 0.09, 0.39], "600 K": [-0.21, -0.08, 0.06, 0.37], "900 K": [-0.36, -0.18, 0.02, 0.34]}, "conductivity_mass_in_electron_masses": {"300 K": [0.57, 0.57, 0.6, 0.83], "600 K": [0.61, 0.61, 0.64, 0.83], "900 K": [0.66, 0.66, 0.69, 0.85]}, "seebeck_mass_in_electron_masses": {"300 K": [0.83, 0.83, 0.81, 1.2], "600 K": [0.8, 0.8, 0.78, 1.3], "900 K": [0.84, 0.84, 0.86, 1.4]}, "highest_power_factor_over_relaxation_time_1e10_W_per_m_K2_s": {"300 K": 5.5, "600 K": 20, "900 K": 45}, "doping_at_that_power_factor_per_cm3": {"300 K": 6e+19, "600 K": 1e+21, "900 K": 1e+21}, "seebeck_coefficient_at_that_power_factor_microvolt_per_K": {"300 K": -142, "600 K": -76, "900 K": -116}, "with_a_coefficient_of_at_least_100_microvolt_per_K": {"highest_power_factor_over_relaxation_time_1e10_W_per_m_K2_s": {"600 K": 13}, "doping_at_that_power_factor_per_cm3": {"600 K": 1e+20}, "seebeck_coefficient_at_that_power_factor_microvolt_per_K": {"600 K": -152}}, "gap_of_these_bands_eV": 2.88}, "structure": {"origin_choice": 2, "cell": {"a": 3.98, "c": 8.536}, "sites": [["La", "2c", 0.25, 0.25, 0.3515], ["Cu", "2a", 0.75, 0.25, 0], ["O", "2b", 0.75, 0.25, 0.5], ["S", "2c", 0.25, 0.25, 0.8419]], "relaxed_in": "r²SCAN", "starting_structure": "a measured one from the Crystallography Open Database"}, "ground_state": {"method": "r²SCAN", "program": "dft", "energy_above_hull_meV_per_atom": 0, "magnetic_order": "none"}, "notes_on_the_results": {"notes": ["The bands are r²SCAN's, corrected by a fit to HSE06's own levels at 83 k-points. Near the edges the fit misses a point that is left out of it by about 23 meV, on average.", "The bands have a gap of 2.88 eV, against a gap of 1.93 eV in r²SCAN with spin–orbit coupling. HSE06 places f bands only roughly, so these results would be unreliable if the narrow f bands of La lay near a band edge, which this calculation doesn't tell.", "Within 0.3 eV of their bottom, the conduction bands have minima at Γ (one valley) and at Γ (one valley, 0.20 eV higher).", "The sums count the calculated bands' states within 1.2 eV of the band edges, with BoltzTraP2's limit on the Fermi function's argument (fd._FD_XMAX) set to 60. For the second set, our script finds the mean squared velocity at each energy in bins of 0.005 meV, on up to eight randomly shifted k-meshes.", "BoltzTraP2 interpolated the bands from 288 k-points that symmetry leaves distinct, and misses further points near the edges by about 1 meV. The crystal's lattice planes lie up to 8.5 Å apart, so each k-point near a band edge was put on a line of 12 across the zone, at right angles to those planes. As a check, the sums were repeated with lines of half as many, and with a Fourier series that is smoother from one line to the next, each time with other random shifts. That changes the given tables of Seebeck coefficients and conductivities by 4% or less, with a coefficient's size taken as at least 86 μV/K and at most 500.", "The highest power factor is sought among the dopings of 10¹⁷ to 10²¹ per cm³ that give the coefficient the carriers' own sign, and leave the Fermi level within 0.5 eV of the gap. At 600 and 900 K it is still rising at one of those limits. At 600 K its coefficient is under 100 μV/K in size, so the carriers' own conduction of heat would leave a poor thermoelectric."]}, "run_times": {"this_property": ["r²SCAN+SOC single point with band energies, 4 runs (8 atoms, 64 k-points): from 10 s (bands at 40 k-points) to 20 s (bands at 154 k-points) on 16 vCPUs, summing to 57 s.", "r²SCAN+SOC single point with band energies, 2 runs (8 atoms, 64 k-points): 22 s (bands at 10 k-points) and 33 s (bands at 25 k-points) on 4 vCPUs (AMD EPYC).", "Gaussian-process model of a hybrid's correction to the bands, 5 runs: 1 to 2 s each on 4 vCPUs (Intel Xeon), summing to 6 s.", "HSE06+SOC single point with band energies, 4 runs (8 atoms, 36 k-points, light settings): from 70 s (bands at 17 k-points) to 86 s (bands at 22 k-points) on 16 vCPUs (AMD EPYC), summing to 5.1 min.", "BoltzTraP2, band interpolation and Boltzmann transport, 3 runs (8 atoms, 8 bands): from 20 s (221 irreducible k-points) to 21 s (288 irreducible k-points) on 4 vCPUs (AMD EPYC), summing to 62 s.", "BoltzTraP2, band interpolation and search for valleys (8 atoms, 8 bands, 140 irreducible k-points): 5 s on 4 vCPUs (AMD EPYC).", "Together these used 1.8 vCPU-hours."]}}